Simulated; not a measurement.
{"formula": "C18H18AuN6NaO2S6", "space_group": "P-1", "property": "Bader charges", "method": {"name": "r²SCAN+rVV10, with Bader's analysis of the density", "program": "our DFT code", "known_error": "In our tests on over 100 crystals, our DFT code's and VASP's mean charges of an element differed by 0.01 e in the median, and by about 0.3 e at most, in perchlorates, where our DFT code's match a calculation with all the electrons."}, "notes": ["Sites are numbered by element in the order of the structure's list, and are given only where an element's atoms differ by 0.05 e or more.", "A Bader charge is not an oxidation state: in a salt it's usually smaller, and in an alloy it also counts how the atoms share the space.", "Our own script averages the atoms' charges, and gives any maximum of the density on a bond between two like atoms of a non-metal or metalloid to those atoms.", "The values leave out spin–orbit coupling.", "The remaining notes are on the crystal's structure and ground state.", "In our tests on compounds of Rh, Ir, Pd, Pt or Au with oxygen or a halogen, the gap in r²SCAN+rVV10 was typically 30 to 50% narrower than HSE06's, which may itself be too wide."], "values": {"mean_charges_e": {"Na": 0.89, "Au": 0.38, "C": 0.33, "O": -1.27, "N": -1.35, "H": 0.06, "S": 0.39}, "charges_of_unlike_sites_e": {"C1": 0.02, "C2": -0.17, "C3": 0.51, "C4": -0.17, "C5": 0.52, "C6": 0.04, "C7": 1.51, "C8": 0.33, "C9": 0.35, "N1": -1.37, "N2": -1.35, "N3": -1.31, "H1": 0.09, "H2": 0.07, "H3": 0.1, "H4": 0.04, "H5": 0.05, "H6": 0.06, "H7": 0.04, "H8": 0.04, "H9": 0.07, "S1": -0.12, "S2": -0.15, "S3": 1.43}, "mean_basin_volumes_Å3": {"Na": 8.9, "Au": 22.5, "C": 9.2, "O": 17.9, "N": 15.1, "H": 6.6, "S": 26.0}}, "structure": {"cell": {"a": 8.453, "b": 8.46, "c": 9.099, "alpha": 104, "beta": 95.68, "gamma": 101.73}, "sites": [["Na", "1a", 0, 0, 0], ["Au", "1b", 0, 0, 0.5], ["C", "2i", 0.0437, 0.5334, 0.7912], ["C", "2i", 0.0563, 0.3714, 0.7274], ["C", "2i", 0.1465, 0.6268, 0.9288], ["C", "2i", 0.1667, 0.2974, 0.8034], ["C", "2i", 0.2615, 0.5539, 0.0012], ["C", "2i", 0.2701, 0.3882, 0.9371], ["C", "2i", 0.2811, 0.2238, 0.3067], ["C", "2i", 0.4382, 0.7553, 0.7415], ["C", "2i", 0.4998, 0.2987, 0.5229], ["O", "2i", 0.2195, 0.1737, 0.17], ["N", "2i", 0.1565, 0.7876, 0.004], ["N", "2i", 0.3547, 0.6601, 0.1293], ["N", "2i", 0.4405, 0.2558, 0.36], ["H", "2i", 0.04, 0.4103, 0.2651], ["H", "2i", 0.2061, 0.2461, 0.3985], ["H", "2i", 0.3541, 0.3327, 0.9932], ["H", "2i", 0.3523, 0.6333, 0.7174], ["H", "2i", 0.3695, 0.8472, 0.7232], ["H", "2i", 0.3999, 0.3132, 0.5881], ["H", "2i", 0.4045, 0.5854, 0.4424], ["H", "2i", 0.447, 0.8001, 0.4497], ["H", "2i", 0.4992, 0.793, 0.8598], ["S", "2i", 0.0629, 0.7387, 0.4507], ["S", "2i", 0.1724, 0.0866, 0.7334], ["S", "2i", 0.2994, 0.8344, 0.151]], "relaxed_in": "r²SCAN+rVV10", "starting_structure": "a measured one from the Crystallography Open Database"}, "ground_state": {"method": "r²SCAN+rVV10", "program": "our DFT code", "energy_above_hull_meV_per_atom": 202, "magnetic_order": "none"}, "run_times": {"this_property": ["Our DFT code, r²SCAN+rVV10 single point with Bader charges (52 atoms, 75 k-points): 48 s on 16 vCPUs (AMD EPYC)."]}}